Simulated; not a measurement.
{"formula": "LiTl2PaS4", "space_group": "P2/m", "property": "band gap under pressure", "method": {"name": "r²SCAN+rVV10, from cells of slightly less and more volume with the shape and atoms relaxed, at 0 K", "program": "dft", "known_error": "In our tests of r²SCAN on nine mostly stiff crystals without moments, the gap's dE/d ln V was on average 1.0 eV from the measured one and its dE/dP 7 meV per GPa, though a soft crystal's error per GPa can be many times that."}, "notes": ["The slopes leave out spin–orbit coupling, which can change them.", "The remaining notes are on the crystal's structure and ground state.", "Few compounds of Pa have been made, so a missing competing phase is likelier than usual.", "Without spin–orbit coupling, a narrow gap in r²SCAN+rVV10 of a compound of Sb, Te, Hg or Tl can be too wide as well as too narrow.", "With spin–orbit coupling a gap in r²SCAN+rVV10 is usually too narrow, so it needn't be nearer the real one than the gap without."], "caution": "Some of these results are doubtful; see the notes after them.", "values": {"gap_slope_with_pressure_meV_per_GPa": -34.6, "gap_slope_with_log_volume_eV": 1.43, "least_direct_gap_slope_with_log_volume_eV": 0.88, "hydrostatic_bulk_modulus_GPa": 41.4}, "structure": {"cell": {"a": 6.518, "b": 4.062, "c": 7.757, "beta": 106.9}, "sites": [["Li", "1a", 0, 0, 0], ["Tl", "1f", 0, 0.5, 0.5], ["Tl", "1g", 0.5, 0, 0.5], ["Pa", "1e", 0.5, 0.5, 0], ["S", "2m", 0.2691, 0, 0.8059], ["S", "2n", 0.2505, 0.5, 0.1986]], "relaxed_in": "r²SCAN+rVV10", "starting_structure": "a calculated one from the Alexandria database"}, "ground_state": {"method": "r²SCAN+rVV10", "program": "dft", "energy_above_hull_meV_per_atom": 0, "band_gap_eV": 1.16, "band_gap_with_spin_orbit_eV": 0.94, "magnetic_order": "none"}, "notes_on_the_results": {"notes": ["With 2% less and more volume (steps of 0.02 in ln V), and the shape and atoms relaxed, the pressure changes by +0.86 and −0.79 GPa, which is a bulk modulus of 41.4 GPa. Each 1% of volume changes a by 0.54%, b by 0.25% and c by 0.18%, and the angles too.", "The r²SCAN+rVV10 gap changes by −29 meV when squeezed and by +28 meV when stretched, so dE/d ln V is 1.43 eV and dE/dP is −34.6 meV per GPa.", "The least direct gap changes by −17 meV when squeezed and by +18 meV when stretched, so its dE/d ln V is 0.88 eV and its dE/dP is −21.2 meV per GPa.", "A slope of under 1 eV in the volume is within the method's error, so even its sign is unsure."]}, "run_times": {"this_property": ["r²SCAN+rVV10 relaxation in a fixed cell, 7 runs (8 atoms, 200 k-points): from 8 s (1 step) to 20 s (4 steps) on 16 vCPUs (Intel Xeon), summing to 1.8 min.", "r²SCAN+rVV10 single point with band energies, 3 runs (8 atoms, 50 k-points, bands at 57 k-points): 21 to 44 s each on 4 vCPUs (Intel Xeon), summing to 86 s.", "Together these used 34 vCPU-minutes."]}}